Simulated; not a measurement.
{"material": "amorphous Zn₆₃In₂₆Sn₁₁ oxide", "nominal_atomic_percent": {"In": 11.61, "O": 55.36, "Sn": 4.91, "Zn": 28.12}, "how_its_cells_were_made": "The learned potential PET-MAD-S 1.6 cooled 6 melts of about 103 atoms (starting temperature 2800 to 3300 K) at 61 to 73 K/ps, with its pressure corrected to DFT's, to 45% of their starting temperature, and then to 300 K in a few ps. VASP, in r²SCAN+rVV10 without spin, then relaxed each glass's atoms and volume at 0 K. Springs kept the hot anions from pairing. So fast a quench leaves more disorder than a real glass has, and the composition may really crystallise or unmix.", "cell": "Number 2 of 6. One cell's values scatter about the glass's.", "atoms_in_the_cell": {"In": 12, "O": 56, "Sn": 5, "Zn": 28}, "structure": {"method": "A learned potential's quench, last relaxed in r²SCAN+rVV10 by our DFT code.", "cubic_cell_side_angstrom": 10.777, "positions_angstrom": {"In": [[6.83, 2.39, 5.89], [4.61, 5.73, 3.61], [5.87, 9.98, 6.94], [2.27, 8.5, 2.13], [0.16, 0.2, 2.22], [4.25, 2.58, 3.8], [6.03, 1.11, 9.61], [1.03, 4.85, 10.02], [0.81, 9.98, 7.27], [5.95, 7.05, 8.88], [8.67, 1.85, 0.51], [1.35, 3.45, 7.34]], "O": [[2.29, 10.61, 2.12], [9.64, 9.04, 10.61], [3.04, 4.85, 10.69], [0.6, 3.74, 5.48], [7.8, 7.68, 8.27], [0.13, 8.86, 2.52], [3.87, 2.64, 1.74], [9.09, 4.59, 4.01], [0.62, 4.56, 1.4], [0.1, 1.89, 3.33], [8.75, 8.02, 4.76], [0.07, 10.38, 5.31], [9.99, 0.36, 8.56], [2.8, 1.6, 4.93], [5.56, 8.35, 5.6], [6.6, 1.52, 1.04], [2.58, 8.81, 4.29], [4.51, 10.54, 10.56], [10.23, 8.47, 7.89], [8.95, 1.94, 6.07], [9.67, 5.83, 7.06], [5.44, 3.11, 9.83], [7.42, 5.52, 9.94], [0.43, 6.71, 4.71], [3.82, 10.25, 6.27], [4.87, 0.56, 3.3], [7.9, 2.24, 9.36], [1.84, 8.18, 6.99], [8.73, 3.74, 1.43], [5.23, 3.88, 5.21], [2.35, 7.97, 0.04], [8.55, 6.87, 1.95], [6.66, 9.14, 2.28], [0.08, 3.09, 9.0], [2.95, 4.4, 3.51], [8.72, 0.13, 2.05], [1.56, 10.01, 9.3], [3.48, 6.24, 5.49], [1.49, 1.26, 7.4], [10.66, 1.27, 0.45], [6.54, 6.33, 4.26], [7.93, 10.07, 7.12], [5.53, 5.48, 7.66], [7.01, 10.03, 9.82], [10.4, 6.35, 10.16], [1.72, 5.36, 8.08], [2.53, 1.97, 10.23], [7.24, 10.37, 4.61], [5.68, 1.28, 7.35], [5.52, 7.35, 0.11], [6.91, 2.32, 3.78], [7.62, 4.07, 6.89], [3.72, 7.05, 2.3], [5.95, 4.82, 2.07], [3.42, 3.19, 7.53], [4.58, 8.51, 8.13]], "Sn": [[6.83, 0.5, 2.83], [0.88, 1.17, 9.51], [3.55, 8.21, 6.05], [8.72, 9.5, 8.9], [6.9, 8.35, 4.13]], "Zn": [[3.72, 6.56, 0.42], [0.84, 1.69, 5.04], [9.57, 5.5, 0.95], [8.94, 0.01, 5.57], [4.01, 4.79, 6.69], [9.16, 2.03, 7.96], [2.45, 3.97, 1.66], [6.91, 6.17, 0.97], [0.67, 6.65, 7.04], [6.86, 4.03, 8.79], [6.56, 5.43, 5.98], [9.47, 6.46, 3.77], [10.29, 3.54, 2.74], [0.52, 8.64, 4.5], [1.65, 5.28, 4.6], [9.43, 4.19, 5.9], [8.9, 7.64, 6.62], [3.51, 1.34, 6.81], [5.84, 9.25, 0.46], [3.35, 9.27, 9.52], [3.61, 3.41, 9.46], [8.98, 8.81, 1.61], [7.5, 4.04, 3.02], [8.95, 6.1, 8.87], [5.57, 3.27, 0.98], [0.53, 8.25, 10.07], [3.39, 0.92, 0.94], [3.27, 10.62, 4.13]]}}, "density": {"method": "The volume that VASP's r²SCAN+rVV10 gave after the learned potential's quench.", "known_error": "It was 4% from the measured density (root mean square) in 45 oxide glasses and dense films.", "g_per_cm3": 6.23}, "thermal_conductivity": {"method": "Calculated by the harmonic theory of Allen and Feldman, in r²SCAN+rVV10 without spin, by our plane-wave PAW DFT code. That relaxed the cell's atoms again at its volume, to 0.003 eV/Å, and found its force constants by perturbation theory, at 500 eV and Γ. They were interpolated to 4×4×4 wavevectors, with the long-ranged forces of the Born charges. A mode's diffusivity sums its couplings to the others by the heat flux, and we gave that sum's delta function a Gaussian's standard deviation of 0.93 meV, which is four spacings of the lower half of the modes. The modes have Bose–Einstein statistics, and the structure is frozen at every temperature. Anharmonicity, the long free paths of sound waves, any electrons' heat and a film's interfaces are left out.", "known_error": "It usually reads low, and it failed its check on films. For about 55 bulk oxide glasses at room temperature, it gave a median 0.8 of the measured value, and 0.65 to 1.1 for eight in ten. About a quarter of those were measured as diffusivities, which we multiplied by our own heat capacities. For 19 oxide and nitride films the median was 0.8 too, but that range was 0.5 to 1.6, and it predicted the changes between one laboratory's films no better than assuming none. In–Zn and In–Ga–Zn oxides read 0.45 to 0.75, and no oxide of Hf or Zr could be checked. Other temperatures are nearly unchecked, and the cold values can be much lower still, as Si₃N₄'s was at 100 K.", "cautions": ["Some of these results are doubtful; see the notes after them."], "at_300_k_w_per_m_k": 0.8, "along_x_y_and_z_at_300_k_w_per_m_k": [0.824, 0.814, 0.761], "by_temperature_w_per_m_k": {"100 K": 0.474, "150 K": 0.608, "200 K": 0.698, "250 K": 0.759, "300 K": 0.8, "400 K": 0.849, "500 K": 0.876, "600 K": 0.891}, "notes_on_the_results": {"cautions": ["In this cell, the Bragg reflections are near or over our limit for a glass, so there may be some crystalline order."]}}, "dielectric_response": {"method": "Perturbation theory in r²SCAN+rVV10 by our DFT code, on a shifted 2×2×2 mesh, with the ions' part from the harmonic modes at Γ. One soft mode can dominate that part in a cell.", "known_error": "These weren't themselves checked against measurements. In 356 oxide cells both constants were a median 2% above those of a method in VASP, whose static constant erred by about 25% against measured oxides. That one was 1.6 to 1.8 times too high for five of nine films with much La or Zr, and only 0.4 to 0.6 of the four highest measured constants, those of Nb₂O₅, SrTa₂O₆, LaLuO₃ and a bismuth borate.", "electronic_dielectric_constant": 4.49, "static_dielectric_constant": 16.4, "mean_born_charges_e": {"In": 3.15, "O": -2.11, "Sn": 4.0, "Zn": 2.16}}, "run_times": ["r²SCAN+rVV10 relaxation, perturbation theory with a field and Allen–Feldman sums in our DFT code (101 atoms): 661 s on 16 vCPUs (AMD EPYC)."]}